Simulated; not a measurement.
{"material": "HfO2 with Sc on 12.5% of the cation sites and F on 6.25% of the anion sites, stress-free", "wanted": "its permittivity, stiffness and piezoelectric constants", "series": ["Fluorite oxides with 4 Sc on cation sites and 4 F on anion sites, in a cell of 32 formula units, stress-free: the host changes", "HfO2 with 4 X on cation sites and 4 F on anion sites, in a cell of 32 formula units, stress-free: the element X changes", "HfO2 with n Sc on cation sites and n F on anion sites, in a cell of 32 formula units, stress-free: the number n changes"], "method": "Plane-wave PAW DFT in our DFT code, at 0 K, in a neutral periodic cell of 32 formula units, Hf28Sc4O60F4, with a smooth cutoff centred at 570 eV (510 in HSE06). Structures were searched with the learned potential PET-MAD, and relaxed on the forces of r²SCAN+rVV10. The cations are in one fixed quasi-random arrangement. Vacancies and guest anions are on the lowest sites that a search of each stress-free phase found. The search for the tetragonal phase leans against forms in which Hf and Zr lose their eighth bond, so such a form can lie lower. The cell's edges are relaxed and its angles held, but for the monoclinic one. Values in r²SCAN, PBEsol, LDA and HSE06 are each relaxed again in that functional, on its own lattice. Gaps are between the last filled and the first empty level on four k-points that include Γ, after a search for lower electronic states. Optical permittivities and Born charges are by perturbation theory, on k-points that our DFT code refines. The ions' harmonic response, the stiffness and the Berry phases are by finite differences on the k-point (¼, ¼, ¼), and in HSE06 on those four points.", "definitions": "Permittivities are relative and at fixed strain, stiffnesses are at fixed field, and piezoelectric constants are the proper ones. All are those of one domain, with no part from moving walls, hopping defects or a change of phase. Axes 1, 2 and 3 are x, y and z, which lie along or near each cell's a, b and c. In the polar phase a is the long axis, and c points along the polarisation as counted from the fluorite structure. The tetragonal phase has a cell like the fluorite's, and its fourfold axis is that of its largest shift, which is usually a. d33f is along c, with the plane across it clamped. A mean is a third of the trace. The effective polar frequency is that at which one vibration with all the Born charges' strength would give the ions' part of the permittivity. The shifts are means along axis 3, for a field or a strain along it, and linearity is tested only there. Coordinations are Hoppe's effective ones.", "known_errors": ["Mean errors of r²SCAN+rVV10 against measurements at room temperature, with marks that were set beforehand: monoclinic and polar fluorites' static permittivity, 17% on 4 values (mark 25%); bulk yttria-stabilised zirconia's static permittivity, 21% on 4 values (mark 20%) and 44% on 1 change with doping, which misses; doped tetragonal and cubic films' static permittivity, 41% on 6 values (mark 25%), which misses; yttria-stabilised zirconia's optical permittivity, 9% on 1 value (mark 10%).", "For HfO2 and its alloys alone, the sizes were off by these amounts: static permittivity −31 to +145% (8 values).", "For ZrO2 and its alloys alone, the sizes were off by these amounts: static permittivity −11 to +27% (6 values); optical permittivity +9% (1 value).", "Laboratories differ by up to about half on these permittivities. Stiffnesses, piezoelectric constants, strained films and uncompensated vacancies weren't checked against measurements.", "Against denser k-meshes, in one or two doped cells, the semilocal permittivities, stiffnesses and e33 moved by 0.2% at most, and the shears' e by under 2%, but the one k-point splits tetragonal HfO2's two equal principal values by up to 6%.", "In 16 polar cells VASP, along our DFT code's patterns of shifts, differed on average by 2.9% in the ions' part of ε33, 3.7% in e33 and 0.6% in C33.", "In 3 doped hafnias, the standard deviation between two or three quasi-random arrangements was 0 to 2% in the monoclinic phase's mean static permittivity, 1 to 5% in the polar one's, 18 to 39% in the tetragonal one's and 7 to 43% in e33.", "In 5 doped zirconias, the standard deviation between two or three quasi-random arrangements was 0 to 1% in the monoclinic phase's mean static permittivity, 1 to 10% in the polar one's, 2 to 7% in the tetragonal one's and 3 to 32% in e33."], "doubts": ["Some of these results are doubtful; see the notes after them."], "phases": {"polar orthorhombic (Pca2₁)": {"mean_static_permittivity": {"r²SCAN+rVV10": 19.9, "r²SCAN": 20.5, "PBEsol": 21.2, "LDA": 20.0, "HSE06": 19.8}, "static_permittivity_11_22_33": {"r²SCAN+rVV10": [18.0, 20.6, 21.1], "r²SCAN": [18.5, 21.3, 21.8], "PBEsol": [19.2, 22.3, 22.2], "LDA": [18.2, 21.2, 20.8], "HSE06": [17.8, 20.5, 21.3]}, "mean_optical_permittivity": {"r²SCAN+rVV10": 4.59, "r²SCAN": 4.56, "PBEsol": 4.97, "LDA": 5.0, "HSE06": 4.28}, "e33_C_per_m2": {"r²SCAN+rVV10": -1.18, "r²SCAN": -1.08, "PBEsol": -1.13, "LDA": -1.24, "HSE06": -1.11}, "e31_C_per_m2": {"r²SCAN+rVV10": -1.44, "r²SCAN": -1.7, "PBEsol": -1.46, "LDA": -1.17, "HSE06": -1.78}, "e32_C_per_m2": {"r²SCAN+rVV10": -1.37, "r²SCAN": -1.38, "PBEsol": -1.35, "LDA": -1.29, "HSE06": -1.36}, "e15_C_per_m2": {"r²SCAN+rVV10": -0.26, "r²SCAN": -0.33, "PBEsol": -0.27, "LDA": -0.19, "HSE06": -0.36}, "e24_C_per_m2": {"r²SCAN+rVV10": 0.51, "r²SCAN": 0.5, "PBEsol": 0.54, "LDA": 0.58, "HSE06": 0.41}, "d33_pm_per_V": {"r²SCAN+rVV10": -1.6, "r²SCAN": -1.2, "PBEsol": -1.5, "LDA": -2.0, "HSE06": -1.3}, "d31_pm_per_V": {"r²SCAN+rVV10": -2.5, "r²SCAN": -3.6, "PBEsol": -2.7, "LDA": -1.5, "HSE06": -4.0}, "d32_pm_per_V": {"r²SCAN+rVV10": -2.0, "r²SCAN": -1.9, "PBEsol": -2.0, "LDA": -2.0, "HSE06": -1.7}, "d15_pm_per_V": {"r²SCAN+rVV10": -2.8, "r²SCAN": -3.7, "PBEsol": -3.1, "LDA": -2.0, "HSE06": -4.2}, "d24_pm_per_V": {"r²SCAN+rVV10": 5.6, "r²SCAN": 5.5, "PBEsol": 6.4, "LDA": 6.4, "HSE06": 4.5}, "d33f_pm_per_V": {"r²SCAN+rVV10": -2.98, "r²SCAN": -2.72, "PBEsol": -2.98, "LDA": -3.15, "HSE06": -2.78}, "C11_C22_C33_GPa": {"r²SCAN+rVV10": [393, 396, 395], "r²SCAN": [371, 393, 395], "PBEsol": [373, 377, 378], "LDA": [411, 397, 395], "HSE06": [360, 398, 399]}, "C23_C13_C12_GPa": {"r²SCAN+rVV10": [130, 111, 149], "r²SCAN": [128, 102, 138], "PBEsol": [126, 109, 143], "LDA": [136, 127, 162], "HSE06": [127, 96, 134]}, "C44_C55_C66_GPa": {"r²SCAN+rVV10": [92, 93, 129], "r²SCAN": [90, 87, 124], "PBEsol": [85, 86, 121], "LDA": [90, 95, 131], "HSE06": [92, 85, 123]}, "Hill_bulk_and_shear_moduli_GPa": {"r²SCAN+rVV10": [218, 114], "r²SCAN": [210, 111], "PBEsol": [209, 106], "LDA": [228, 113], "HSE06": [207, 111]}, "gap_eV": {"r²SCAN+rVV10": 4.9, "r²SCAN": 4.89, "PBEsol": 4.32, "LDA": 4.32, "HSE06": 6.1}, "lattice_constants_A": {"r²SCAN+rVV10": [5.227, 5.018, 5.056], "r²SCAN": [5.243, 5.029, 5.072], "PBEsol": [5.224, 5.017, 5.054], "LDA": [5.175, 4.975, 5.008], "HSE06": [5.242, 5.034, 5.074]}, "what_explains_them_in_r²SCAN+rVV10": {"volume_per_cation_site_A3": 33.15, "density_g_per_cm3": 9.726, "by_element": {"Sc": {"coordination": 6.9, "bond_A": 2.147, "bader_charge_e": 2.14, "mean_born_charge_e": 3.94, "shift_against_O_pm_per_MV_per_cm": 0.79, "shift_against_O_pm_per_percent_of_strain": -1.2}, "Hf": {"coordination": 6.7, "bond_A": 2.128, "bader_charge_e": 2.73, "mean_born_charge_e": 5.14, "shift_against_O_pm_per_MV_per_cm": 0.66, "shift_against_O_pm_per_percent_of_strain": -0.85}, "O": {"coordination": 3.4, "bond_A": 2.125, "bader_charge_e": -1.36, "mean_born_charge_e": -2.56}, "F": {"coordination": 2.9, "bond_A": 2.213, "bader_charge_e": -0.82, "mean_born_charge_e": -1.53, "shift_against_O_pm_per_MV_per_cm": -0.46, "shift_against_O_pm_per_percent_of_strain": 0.63}}, "largest_shear_stress_that_the_held_shape_leaves_GPa": 0.7, "anions'_mean_polar_shift_A": 0.284, "vacancies'_and_guest_anions'_sites": [{"what": "F", "bonded_sites": ["Hf", "Hf", "Sc"], "nearest_dopant_A": 2.0}, {"what": "F", "bonded_sites": ["Hf", "Hf", "Sc"], "nearest_dopant_A": 2.0}, {"what": "F", "bonded_sites": ["Hf", "Hf", "Sc"], "nearest_dopant_A": 2.0}, {"what": "F", "bonded_sites": ["Hf", "Hf", "Sc"], "nearest_dopant_A": 2.0}], "effective_polar_frequency_per_cm": 314, "ions'_part_of_the_permittivity_33": {"linear": 16.6, "between fields of ±1 MV/cm": 16.6}, "with_the_ions_clamped": {"e33_C_per_m2": 0.56, "C33_GPa": 437}, "ions'_part_of_e33_C_per_m2": {"linear": -1.74, "between strains of ±0.5%": -1.74}}}, "tetragonal (P4₂/nmc)": {"mean_static_permittivity": {"r²SCAN+rVV10": 25.7, "r²SCAN": 26.0, "PBEsol": 26.9, "LDA": 26.0, "HSE06": 24.8}, "static_permittivity's_principal_values": {"r²SCAN+rVV10": [18.8, 27.5, 30.9], "r²SCAN": [18.9, 28.0, 31.2], "PBEsol": [20.1, 28.6, 32.0], "LDA": [19.8, 27.6, 30.7], "HSE06": [18.8, 26.4, 29.2]}, "mean_optical_permittivity": {"r²SCAN+rVV10": 4.58, "r²SCAN": 4.55, "PBEsol": 4.96, "LDA": 5.0, "HSE06": 4.27}, "Hill_bulk_and_shear_moduli_GPa": {"r²SCAN+rVV10": [192, 79]}, "gap_eV": {"r²SCAN+rVV10": 4.92, "r²SCAN": 4.95, "PBEsol": 4.36, "LDA": 4.33, "HSE06": 6.15}, "lattice_constants_A": {"r²SCAN+rVV10": [5.176, 5.077, 5.048], "r²SCAN": [5.199, 5.092, 5.062], "PBEsol": [5.172, 5.078, 5.047], "LDA": [5.111, 5.032, 5.002], "HSE06": [5.195, 5.094, 5.064]}, "share_of_Hf_and_Zr_with_eight_bonds_of_those_that_vacancies_allow": {"r²SCAN+rVV10": 0.5, "r²SCAN": 0.5, "PBEsol": 0.5, "LDA": 0.54, "HSE06": 0.5}, "what_explains_them_in_r²SCAN+rVV10": {"volume_per_cation_site_A3": 33.16, "density_g_per_cm3": 9.724, "by_element": {"Sc": {"coordination": 6.6, "bond_A": 2.132, "bader_charge_e": 2.13, "mean_born_charge_e": 3.83, "shift_against_O_pm_per_MV_per_cm": 0.81}, "Hf": {"coordination": 6.7, "bond_A": 2.136, "bader_charge_e": 2.74, "mean_born_charge_e": 5.17, "shift_against_O_pm_per_MV_per_cm": 1.03}, "O": {"coordination": 3.4, "bond_A": 2.133, "bader_charge_e": -1.37, "mean_born_charge_e": -2.56}, "F": {"coordination": 2.5, "bond_A": 2.161, "bader_charge_e": -0.81, "mean_born_charge_e": -1.55, "shift_against_O_pm_per_MV_per_cm": -0.46}}, "largest_shear_stress_that_the_held_shape_leaves_GPa": 0.6, "anions'_mean_tetragonal_shift_along_a_b_c_A": [0.28, 0.0, 0.0], "vacancies'_and_guest_anions'_sites": [{"what": "F", "bonded_sites": ["Hf", "Hf", "Hf", "Sc"], "nearest_dopant_A": 2.1}, {"what": "F", "bonded_sites": ["Hf", "Hf", "Hf", "Sc"], "nearest_dopant_A": 2.1}, {"what": "F", "bonded_sites": ["Hf", "Hf", "Sc", "Sc"], "nearest_dopant_A": 2.1}, {"what": "F", "bonded_sites": ["Hf", "Hf", "Hf", "Sc"], "nearest_dopant_A": 2.1}], "effective_polar_frequency_per_cm": 265, "ions'_part_of_the_permittivity_33": {"linear": 25.3, "between fields of ±1 MV/cm": 25.4}}}, "monoclinic (P2₁/c)": {"mean_static_permittivity": {"r²SCAN+rVV10": 16.5, "r²SCAN": 16.9, "PBEsol": 17.5, "LDA": 16.6, "HSE06": 16.3}, "static_permittivity's_principal_values": {"r²SCAN+rVV10": [14.1, 17.3, 18.1], "r²SCAN": [14.4, 17.7, 18.5], "PBEsol": [14.9, 18.2, 19.3], "LDA": [14.1, 17.4, 18.4], "HSE06": [14.2, 16.9, 17.8]}, "mean_optical_permittivity": {"r²SCAN+rVV10": 4.44, "r²SCAN": 4.41, "PBEsol": 4.8, "LDA": 4.83, "HSE06": 4.14}, "Hill_bulk_and_shear_moduli_GPa": {"r²SCAN+rVV10": [202, 99]}, "gap_eV": {"r²SCAN+rVV10": 4.64, "r²SCAN": 4.67, "PBEsol": 4.06, "LDA": 4.03, "HSE06": 5.85}, "lattice_constants_A": {"r²SCAN+rVV10": [5.276, 5.105, 5.166], "r²SCAN": [5.301, 5.125, 5.167], "PBEsol": [5.279, 5.108, 5.162], "LDA": [5.222, 5.058, 5.127], "HSE06": [5.306, 5.137, 5.162]}, "what_explains_them_in_r²SCAN+rVV10": {"angles_deg": [90.0, 90.0, 99.4], "volume_per_cation_site_A3": 34.32, "density_g_per_cm3": 9.395, "by_element": {"Sc": {"coordination": 6.7, "bond_A": 2.141, "bader_charge_e": 2.14, "mean_born_charge_e": 3.91, "shift_against_O_pm_per_MV_per_cm": 0.53}, "Hf": {"coordination": 6.7, "bond_A": 2.123, "bader_charge_e": 2.72, "mean_born_charge_e": 5.08, "shift_against_O_pm_per_MV_per_cm": 0.49}, "O": {"coordination": 3.5, "bond_A": 2.123, "bader_charge_e": -1.36, "mean_born_charge_e": -2.53}, "F": {"coordination": 2.9, "bond_A": 2.18, "bader_charge_e": -0.81, "mean_born_charge_e": -1.51, "shift_against_O_pm_per_MV_per_cm": -0.05}}, "vacancies'_and_guest_anions'_sites": [{"what": "F", "bonded_sites": ["Hf", "Hf", "Sc"], "nearest_dopant_A": 2.0}, {"what": "F", "bonded_sites": ["Hf", "Hf", "Sc"], "nearest_dopant_A": 2.0}, {"what": "F", "bonded_sites": ["Hf", "Hf", "Sc"], "nearest_dopant_A": 2.0}, {"what": "F", "bonded_sites": ["Hf", "Hf", "Sc"], "nearest_dopant_A": 2.0}], "effective_polar_frequency_per_cm": 348, "ions'_part_of_the_permittivity_33": {"linear": 12.8, "between fields of ±1 MV/cm": 12.8}}}}, "changes": {"from": "HfO2, stress-free", "the polar phase's mean static permittivity": {"r²SCAN+rVV10": -1.0, "r²SCAN": -1.1, "PBEsol": -1.1, "LDA": -1.1, "HSE06": -1.0, "methods_agree_on_the_sign": "yes"}, "the polar phase's e33, in C/m²": {"r²SCAN+rVV10": 0.22, "r²SCAN": 0.19, "PBEsol": 0.21, "LDA": 0.23, "HSE06": 0.19, "methods_agree_on_the_sign": "yes"}, "the polar phase's d33 with its plane clamped, in pm/V": {"r²SCAN+rVV10": 0.44, "r²SCAN": 0.38, "PBEsol": 0.44, "LDA": 0.49, "HSE06": 0.33, "methods_agree_on_the_sign": "yes"}, "the tetragonal phase's mean static permittivity": {"r²SCAN+rVV10": -53.9, "r²SCAN": -96.1, "PBEsol": -58.5, "LDA": -30.2, "HSE06": -56.5, "methods_agree_on_the_sign": "yes"}, "the monoclinic phase's mean static permittivity": {"r²SCAN+rVV10": -0.8, "r²SCAN": -0.7, "PBEsol": -0.7, "LDA": -0.9, "HSE06": -0.7, "methods_agree_on_the_sign": "yes"}}, "r²SCAN+rVV10_structure_of_the_polar_phase": {"cell_A": [[10.453, 0.0, 0.0], [0.0, 10.035, 0.0], [0.0, 0.0, 10.112]], "fractional_positions": {"Sc": "0.9768 0.9818 0.9919; 0.7704 0.4778 0.7454; 0.4795 0.4780 0.4946; 0.5237 0.2702 0.2462", "Hf": "0.9850 0.9925 0.5011; 0.0159 0.7556 0.7505; 0.0151 0.7574 0.2488; 0.9811 0.4904 0.9969; 0.9812 0.4912 0.5037; 0.0161 0.2584 0.7515; 0.0151 0.2653 0.2580; 0.7681 0.9922 0.7483; 0.7677 0.9983 0.2486; 0.7370 0.7644 0.0097; 0.7416 0.7607 0.4947; 0.7654 0.4910 0.2526; 0.7338 0.2583 0.0005; 0.7297 0.2597 0.4995; 0.4831 0.9961 0.0006; 0.4865 0.9853 0.5075; 0.5067 0.7655 0.7582; 0.5144 0.7592 0.2491; 0.4874 0.4914 0.0014; 0.5187 0.2610 0.7499; 0.2615 0.9929 0.7502; 0.2572 0.9866 0.2472; 0.2308 0.7575 0.9999; 0.2336 0.7545 0.4983; 0.2685 0.4914 0.7467; 0.2699 0.4902 0.2502; 0.2427 0.2657 0.9989; 0.2358 0.2594 0.5012", "O": "0.8625 0.8504 0.8732; 0.8849 0.8534 0.6235; 0.8671 0.8581 0.3742; 0.8791 0.8506 0.1264; 0.9320 0.5878 0.8192; 0.8125 0.5899 0.5654; 0.9332 0.5897 0.3210; 0.8141 0.5890 0.0674; 0.8722 0.3470 0.8772; 0.8824 0.3516 0.6247; 0.8698 0.3536 0.3767; 0.8849 0.3552 0.1275; 0.9342 0.0855 0.8120; 0.8142 0.0859 0.5661; 0.9369 0.0914 0.3189; 0.8195 0.0910 0.0706; 0.6155 0.8893 0.8783; 0.6322 0.8838 0.6276; 0.6137 0.8944 0.3777; 0.6319 0.8994 0.1278; 0.6843 0.6645 0.3169; 0.5666 0.6650 0.0649; 0.6185 0.3943 0.8767; 0.6306 0.3892 0.6260; 0.6238 0.3993 0.3754; 0.6349 0.3984 0.1245; 0.6833 0.1574 0.8204; 0.5662 0.1544 0.5713; 0.6807 0.1594 0.3214; 0.5663 0.1614 0.0667; 0.3647 0.8555 0.8753; 0.3844 0.8516 0.6268; 0.3657 0.8615 0.3756; 0.3817 0.8581 0.1253; 0.4398 0.5901 0.8181; 0.3193 0.5904 0.5711; 0.4331 0.5918 0.3169; 0.3165 0.5898 0.0675; 0.3701 0.3573 0.8749; 0.3782 0.3474 0.6269; 0.3669 0.3528 0.3745; 0.3846 0.3581 0.1233; 0.4328 0.0878 0.8175; 0.3160 0.0849 0.5642; 0.3125 0.0915 0.0712; 0.1163 0.8916 0.8732; 0.1347 0.8932 0.6231; 0.1145 0.8937 0.3740; 0.1310 0.8937 0.1251; 0.1850 0.6587 0.8188; 0.0664 0.6599 0.5689; 0.1842 0.6607 0.3178; 0.0656 0.6582 0.0695; 0.1201 0.3946 0.8771; 0.1315 0.3958 0.6267; 0.1177 0.3966 0.3780; 0.1339 0.3874 0.1266; 0.1836 0.1603 0.8236; 0.0679 0.1605 0.5694; 0.1855 0.1602 0.3156", "F": "0.6837 0.6594 0.8141; 0.5654 0.6567 0.5714; 0.4355 0.0903 0.3182; 0.0651 0.1584 0.0680"}}, "notes_on_the_results": {"doubts": ["In every method the tetragonal cell has distorted with the cell's own period, and only 50 to 54% of the Hf and Zr that could have eight bonds keep them. That can halve its permittivity."]}, "run_times": ["one phase's search with PET-MAD, and its r²SCAN+rVV10 relaxations in our DFT code, 6 runs (96 atoms): 532 to 5,050 s each on 8 vCPUs (AMD EPYC, Intel Xeon).", "r²SCAN+rVV10 relaxations and responses to fields and strains, for 3 phases, in our DFT code (96 atoms): 2,931 s on 16 vCPUs (AMD EPYC).", "the phases relaxed again in r²SCAN, in our DFT code, with steps from PET-MAD (96 atoms): 123 s on 8 vCPUs (AMD EPYC).", "r²SCAN relaxations and responses to fields and strains, for 3 phases, in our DFT code (96 atoms): 6,127 s on 16 vCPUs (Intel Xeon).", "the phases relaxed again in PBEsol, in our DFT code, with steps from PET-MAD (96 atoms): 100 s on 8 vCPUs (AMD EPYC).", "PBEsol relaxations and responses to fields and strains, for 3 phases, in our DFT code (96 atoms): 1,426 s on 16 vCPUs (AMD EPYC).", "the phases relaxed again in LDA, in our DFT code, with steps from PET-MAD (96 atoms): 130 s on 8 vCPUs (AMD EPYC).", "LDA relaxations and responses to fields and strains, for 3 phases, in our DFT code (96 atoms): 949 s on 16 vCPUs (AMD EPYC).", "HSE06 relaxations and responses to fields and strains, for 3 phases, in our DFT code (96 atoms): 428 s on one H200."]}